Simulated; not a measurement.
{"formula": "MnTiTeO6", "space_group": "P-31c", "property": "magnetic ordering temperature, exchange couplings and magnons", "method": {"name": "r²SCAN+U (U = 1.7 eV on Mn and 1.4 eV on Ti) fit to collinear orders' energies, with a classical Monte Carlo", "program": "The DFT code and UppASD 6.0.2", "known_error": "On oxides and fluorides with a U it was mostly too low, and came within a quarter of the measured ordering temperature for 7 of 9 in our first test but only 1 of 11 in a second, where it gave 0.1 to 2 times the measured one, and it was far too high for a ferromagnetic iodide."}, "notes": ["These values belong to the calculated collinear order, which may well not be the real one, and another order would have others.", "The couplings are from the energies of collinear orders, with the relaxed crystal held. 11 runs were made, in cells of up to 36 atoms. The k-meshes have 24 to 48 points.", "The model leaves out anisotropy, which can hold a collinear order against a small gain.", "The Curie–Weiss temperature is much rougher than an ordering temperature, and can have the wrong sign where couplings compete.", "A coupling's neighbours are the number of such pairs that an atom of its first site has, on average.", "With the same couplings, quantum spins S would have mean-field and Curie–Weiss temperatures (S + 1)/S times as large as these classical ones.", "With a U the couplings and magnons may still be too strong. Classical spins order too low, which can hide that in the temperature.", "The values leave out spin–orbit coupling.", "The remaining notes are on the crystal's structure and ground state.", "In our tests on oxides of divalent Mn or Ni, the gap in r²SCAN with a U was mostly too narrow, by up to 1.8 eV.", "r²SCAN+U can choose the wrong magnetic order, or give one to a crystal that really has none."], "caution": "Some of these results are doubtful; see the notes after them.", "values": {"neel_temperature_K": null, "mean_field_temperature_K": null, "curie_weiss_temperature_K": -15, "model_keeps_the_order": false, "magnon_bandwidth_meV": null, "mean_spins_with_what_they_induce_μB": {"Mn": 5.0}, "chief_couplings": [{"pair": "Mn–Mn", "distance_Å": 4.63, "neighbours": 2, "spins": "opposed", "J_meV": -0.04}, {"pair": "Mn–Mn", "distance_Å": 5.12, "neighbours": 6, "spins": "parallel", "J_meV": -0.22}, {"pair": "Mn–Mn", "distance_Å": 6.91, "neighbours": 6, "spins": "opposed", "J_meV": -0.41}]}, "structure": {"cell": {"a": 5.12, "c": 9.267}, "sites": [["Mn", "2b", 0, 0, 0], ["Ti", "2c", "1/3", "2/3", 0.25], ["Te", "2d", "2/3", "1/3", 0.25], ["O", "12i", 0.0064, 0.3643, 0.6366]], "relaxed_in": "r²SCAN+U (U = 1.7 eV on Mn and 1.4 eV on Ti)", "starting_structure": "a calculated one from the Alexandria database"}, "ground_state": {"method": "r²SCAN+U", "program": "dft", "energy_above_hull_meV_per_atom": 30, "magnetic_order": "antiferromagnetic"}, "notes_on_the_results": {"notes": ["They are fitted to E = −Σ J e·e over pairs of unit vectors, so a positive J favours parallel spins. There are 4 couplings, out to 9.3 Å, which take in those of longer bonds. Of the couplings, 1 is too small to tell from none, and taken as none. The fit has no separate term for 2 bonds within that reach, the shortest at 6.91 Å, so their couplings are either missing or taken in by others. The fit misses the energies by 0.00 meV per spin, where those energies span 2.5 meV per spin.", "All of one atom's couplings add up to: Mn +1.23 meV. In such a sum each counts as positive where it favours this order. In the model, parallel spins lie 2.5 meV per spin above this order, with the structure held.", "Cooled in UppASD, the model ends in a spiral or canted state, 0.92 meV per spin below this order. That gain is 59.8% of the cooled state's energy. In that state the Mn–Mn pairs at 4.63 Å that are opposed in this order have a mean cosine of +0.50, and the Mn–Mn pairs at 5.12 Å that are parallel in this order have a mean cosine of −0.50.", "In a classical Monte Carlo (UppASD) the cooled state orders at 9.1 K, against 12 K in mean field. Since that state isn't the collinear order that was calculated, neither of its temperatures is given as a value."]}, "run_times": {"this_property": ["r²SCAN+U single point, 2 runs (18 atoms, 48 k-points, spin-polarised): 15 to 16 s each on 4 vCPUs (AMD EPYC).", "r²SCAN+U single point, 9 runs (36 atoms, spin-polarised): from 11 s to 24 s (both of those: 24 k-points) on 16 vCPUs (AMD EPYC), summing to 2.6 min.", "UppASD, classical Heisenberg Monte Carlo temperature scan with the model's ground state (2 spins and 14 couplings per cell, supercells of some thousands of spins): 23 s on 16 vCPUs (AMD EPYC).", "Together these used 49 vCPU-minutes."]}}